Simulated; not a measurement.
{"formula": "Al5Ge", "space_group": "Cmmm", "property": "relaxed structure and formation energy", "method": {"name": "r²SCAN", "program": "dft", "known_error": "On alloys and other crystals with few anions or none in our tests, it missed measured formation enthalpies by 0.05 eV per atom and volumes by 1.5% on average. Its competing phases and elements may have used one too. Put on one zero, their energies agreed within 0.13 meV per atom in nine of ten, but about one magnetic run in fifty ended in another state."}, "notes": ["A learned potential took the relaxation's first steps, and DFT finished it. No distortion of lower symmetry was looked for, except any that an order of spins or orbitals brings, so the crystal may be unstable against one.", "The hull is built from a list of measured and predicted phases of these elements, in the same method. Most of those were relaxed by a learned potential and then loosely by DFT, which in a few left the potential's cell as it was.", "The states at the Fermi level are averaged over about 0.1 eV.", "A label such as Al1 counts that element's sites, in the structure's order.", "The formation energy is relative to fcc Al and diamond Ge.", "Our list of phases has no other structure of this formula, so none was compared."], "values": {"formation_energy_eV_per_atom": 0.105, "energy_above_hull_meV_per_atom": 105, "cohesive_energy_eV_per_atom": 3.54, "band_gap_eV": 0.0, "states_at_fermi_level_per_eV_per_atom": 0.37, "unenhanced_sommerfeld_coefficient_mJ_per_K2_per_mol_of_atoms": 0.86, "density_g_per_cm3": 3.54, "volume_Å3_per_atom": 16.24, "magnetic_order": "none", "dimensions_of_bonding": 3, "is_polar": false, "nearest_neighbours_Å": {"Al–Al": 2.8, "Al–Ge": 2.84}, "neighbours": {"Al1": "4 Ge at 2.84 Å and 8 Al (4 at 2.86 and 4 at 2.87 Å) [cuboctahedron]", "Al2": "10 Al at 2.80 to 2.86 Å and 2 Ge at 2.87 Å [cuboctahedron]", "Al3": "10 Al at 2.80 to 2.87 Å and 2 Ge at 2.86 Å [cuboctahedron]", "Ge": "12 Al (4 at 2.84, 4 at 2.86 and 4 at 2.87 Å) [cuboctahedron]"}, "shortest_distances_of_other_pairs_Å": {"Ge–Ge": 4.0}, "lowest_mixture_of_other_formulas": [{"formula": "Al", "share_of_atoms": 0.833}, {"formula": "Ge", "share_of_atoms": 0.167}], "energy_above_that_mixture_meV_per_atom": 105}, "structure": {"cell": {"a": 3.998, "b": 12.107, "c": 4.027}, "sites": [["Al", "2a", 0, 0, 0], ["Al", "4i", 0, 0.3309, 0], ["Al", "4j", 0, 0.1693, 0.5], ["Ge", "2c", 0.5, 0, 0.5]], "relaxed_in": "r²SCAN", "before_relaxation": {"source": "a calculated one from the Alexandria database", "space_group": "Cmmm", "cell": {"a": 4.034, "b": 12.293, "c": 4.088}, "sites": [["Al", "2a", 0, 0, 0], ["Al", "4i", 0, 0.3305, 0], ["Al", "4j", 0, 0.1692, 0.5], ["Ge", "2c", 0.5, 0, 0.5]]}}, "notes_on_the_results": {"notes": ["No moments survive from a start with parallel spins."]}, "run_times": {"relaxation_and_ground_state": ["The learned potential PET-MAD, first guess at the structure, which DFT may not use (6 atoms): 7 s on 4 vCPUs (Intel Xeon).", "r²SCAN single point, 4 runs (6 atoms): from 6 s (336 k-points, light settings) to 11 s (900 k-points) on 4 vCPUs (AMD EPYC), summing to 32 s.", "r²SCAN relaxation (6 atoms, 378 k-points, 11 steps): 21 s on 4 vCPUs (AMD EPYC).", "r²SCAN relaxation (6 atoms, 900 k-points, 9 steps): 11 s on 16 vCPUs (AMD EPYC).", "r²SCAN single point with band energies (6 atoms, 480 k-points, bands at 358 k-points): 7 s on 16 vCPUs (AMD EPYC).", "Together these used 8.8 vCPU-minutes."]}}